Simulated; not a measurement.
{"formula": "RhPBr2", "space_group": "P3m1", "property": "one free layer's structure and bands, and the energy to peel it off the crystal", "method": {"name": "r²SCAN+rVV10", "program": "dft", "known_error": "In our tests its exfoliation energies lay within the wide scatter of measurements for three crystals and 35% under the one measurement for a fourth, the gaps of 11 monolayers were on average a fifth narrower than tunnelling spectra give on a substrate (which itself narrows them), and the ionisation energies of three dichalcogenides were within 0.15 eV of the usual values on a substrate, so that with the narrow gaps their affinities came out 0.4 to 0.6 eV too large, while wide-gap BN's ionisation energy was 1.5 eV too small."}, "notes": ["A layer's two faces differ, and the crystal's layers all point one way, so the free layer's energy includes that of the field across it, which the crystal lacks.", "The layer is polar, so its ionisation energies and affinities are for its lower face and then its upper one, by the heights in its structure.", "The layer's values leave out spin–orbit coupling.", "The shortest contact between the crystal's layers is Br–Br.", "The layer was relaxed with about 14 Å of vacuum between its images, keeping its symmetry, and wasn't tested for distortions or unstable vibrations. Its cell is converged to about 0.3% by its stress, with any steps made between relaxations in fixed cells.", "The space group and the ground state are the bulk crystal's, as are the sizes of the errors in the later notes, though their warnings about the method hold for the layer too.", "The remaining notes are on the crystal's structure and ground state.", "In our tests on compounds of Rh, Ir, Pd, Pt or Au with oxygen or a halogen, the gap in r²SCAN+rVV10 was typically 30 to 50% narrower than HSE06's, which may itself be too wide."], "caution": "Some of these results are doubtful; see the notes after them.", "structure": {"free_layer": {"layer_group_in_its_standard_setting": "p3m1", "cell": {"a": 3.552, "b": 3.552, "gamma": 120.0}, "columns": ["element", "x", "y", "height_Å"], "atoms": [["Rh", 0.3333, 0.6667, -0.748], ["P", 0.0, 0.0, 0.265], ["Br", 0.6667, 0.3333, -2.454], ["Br", 0.0, 0.0, 2.454]], "relaxed_in": "r²SCAN+rVV10"}, "bulk_crystal": {"cell": {"a": 3.552, "c": 8.013}, "sites": [["Rh", "1a", 0, 0, 0], ["P", "1b", "1/3", "2/3", 0.127], ["Br", "1b", "1/3", "2/3", 0.3997], ["Br", "1c", "2/3", "1/3", 0.7862]], "relaxed_in": "r²SCAN+rVV10", "starting_structure": "a calculated one from the Alexandria database"}}, "values": {"exfoliation_energy_meV_per_Å2": 19.5, "exfoliation_energy_meV_per_atom": 53, "layer_band_gap_eV": 1.53, "layer_gap_is_direct": false, "layer_least_direct_gap_eV": 2.25, "layer_valence_top_at": "Γ", "layer_conduction_bottom_at": "K", "layer_ionisation_energy_eV": [6.35, 5.83], "layer_electron_affinity_eV": [4.82, 4.29], "layer_step_in_vacuum_level_eV": 0.53, "layer_magnetic_order": "none", "layer_thickness_between_outermost_nuclei_Å": 4.91, "layer_strain_when_freed_percent": 0.0, "layer_spacing_in_the_crystal_Å": 8.01, "shortest_contact_between_layers_Å": 3.71}, "ground_state": {"method": "r²SCAN+rVV10", "program": "dft", "energy_above_hull_meV_per_atom": 0, "magnetic_order": "none"}, "notes_on_the_results": {"notes": ["Where the edges lie is less sure than the gap, since other valleys may come close.", "The layer's gap in HSE06 isn't given, since that is set up only for a layer with a gap of its own whose two faces' vacuum levels differ by under 0.5 eV."]}, "run_times": {"this_property": ["r²SCAN+rVV10 single point, 6 runs (4 atoms): from 4 s to 8 s (both of those: 196 k-points) on 4 vCPUs (AMD EPYC), summing to 30 s.", "r²SCAN+rVV10 relaxation in a fixed cell, 2 runs (4 atoms, 49 k-points, cell with vacuum, 5 steps): 7 to 10 s each on 4 vCPUs (AMD EPYC).", "r²SCAN+rVV10 single point with band energies, 2 runs (4 atoms, 49 k-points, cell with vacuum): 6 s (bands at 10 k-points) and 8 s (bands at 39 k-points) on 4 vCPUs (AMD EPYC).", "Together these used 4.1 vCPU-minutes."]}}